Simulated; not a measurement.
{"formula": "ZrAs2O7", "space_group": "Pnnm", "property": "electric field gradients and quadrupole couplings", "method": {"name": "r²SCAN", "program": "dft", "known_error": "In our tests on 74 crystals, 83 quadrupole couplings of various elements lay typically 10% from the measured ones, and within 25% four times in five, though small ones can be far off."}, "notes": ["The gradients are for atoms at rest. Vzz is the tensor's principal value of largest size. A coupling is the size of eQVzz/h, for the isotope's tabulated quadrupole moment Q (Stone, IAEA, INDC(NDS)-0833, 2021). A site's number counts its element's sites in the structure's order.", "The remaining notes are on the crystal's structure and ground state.", "The gap in r²SCAN is typically 20 to 30% too narrow, by our tests."], "structure": {"cell": {"a": 7.122, "b": 8.847, "c": 5.67}, "sites": [["Zr", "2a", 0, 0, 0], ["As", "4g", 0.1967, 0.3882, 0], ["O", "2c", 0, 0.5, 0], ["O", "4g", 0.1238, 0.2108, 0], ["O", "8h", 0.1868, 0.9297, 0.2563]], "relaxed_in": "r²SCAN", "starting_structure": "a guess, made by putting other elements into another crystal's structure, and relaxing or resizing it with learned potentials"}, "values": {"sites": {"Zr": {"Vzz_1e21_V_per_m2": 1.39, "asymmetry": 0.74, "isotope": "91Zr", "quadrupole_coupling_size_MHz": 5.91, "highest_NQR_line_MHz": 1.63}, "As": {"Vzz_1e21_V_per_m2": 12.4, "asymmetry": 0.04, "Vzz_axis": "towards a neighbouring O", "isotope": "75As", "quadrupole_coupling_size_MHz": 93.3, "highest_NQR_line_MHz": 46.6}, "O1": {"Vzz_1e21_V_per_m2": 19.2, "asymmetry": 0.01, "isotope": "17O", "quadrupole_coupling_size_MHz": 11.9, "highest_NQR_line_MHz": 3.57}, "O2": {"Vzz_1e21_V_per_m2": 13.8, "asymmetry": 0.06, "isotope": "17O", "quadrupole_coupling_size_MHz": 8.57, "highest_NQR_line_MHz": 2.57}, "O3": {"Vzz_1e21_V_per_m2": 13.8, "asymmetry": 0.04, "isotope": "17O", "quadrupole_coupling_size_MHz": 8.56, "highest_NQR_line_MHz": 2.57}}}, "ground_state": {"method": "r²SCAN", "program": "dft", "energy_above_hull_meV_per_atom": 42, "magnetic_order": "none"}, "notes_on_the_results": {"notes": ["Among the atoms of As, Vzz lies along 2 different directions.", "By Löwdin's projections, As's p orbital along the axis of Vzz holds 0.63 electrons, and the two across it 0.64 each on average. These counts move charge from anions to cations, so they compare only between sites with like neighbours, and to about 0.03 electron. In our tests an imbalance of under 0.2 electron followed the gradient poorly.", "The remaining notes are on the crystal's structure and ground state.", "The crystal lies 42 meV per atom above another structure of this formula, one built by analogy with a form of TiAs₂O₇, in space group P2_1/c."]}, "run_times": {"this_property": ["r²SCAN single point with electric field gradients (20 atoms, 120 k-points): 22 s on 4 vCPUs (AMD EPYC).", "r²SCAN single point (20 atoms, 120 k-points): 31 s on 4 vCPUs (AMD EPYC).", "Together these used 3.5 vCPU-minutes."]}}